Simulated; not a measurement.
{"formula": "MoB2O6", "space_group": "C2", "property": "band gap under pressure", "method": {"name": "r²SCAN, from cells of slightly less and more volume with the shape and atoms relaxed, at 0 K", "program": "dft", "known_error": "In our tests of r²SCAN on nine mostly stiff crystals without moments, the gap's dE/d ln V was on average 1.0 eV from the measured one and its dE/dP 7 meV per GPa, though a soft crystal's error per GPa can be many times that."}, "notes": ["The remaining notes are on the crystal's structure and ground state.", "In a wide-gap oxide of Ti, V, Nb, Ta, Mo or W, the gap in r²SCAN is typically 0 to 15% below the measured edge of absorption, by our tests."], "caution": "Some of these results are doubtful; see the notes after them.", "structure": {"cell": {"a": 8.753, "b": 4.339, "c": 5.11, "beta": 91.14}, "sites": [["Mo", "2a", 0, 0, 0], ["B", "4c", 0.2426, 0.3461, 0.3737], ["O", "4c", 0.1006, 0.2436, 0.2196], ["O", "4c", 0.1281, 0.7688, 0.8231], ["O", "4c", 0.2368, 0.6698, 0.3992]], "relaxed_in": "r²SCAN", "starting_structure": "a calculated one from the Open Quantum Materials Database"}, "values": {"gap_slope_with_pressure_meV_per_GPa": -1.3, "gap_slope_with_log_volume_eV": 0.08, "least_direct_gap_slope_with_log_volume_eV": null, "hydrostatic_bulk_modulus_GPa": 61.1}, "ground_state": {"method": "r²SCAN", "program": "dft", "energy_above_hull_meV_per_atom": 71, "band_gap_eV": 3.12, "magnetic_order": "none"}, "notes_on_the_results": {"notes": ["With 2% less and more volume (steps of 0.02 in ln V), and the shape and atoms relaxed, the pressure changes by +1.25 and −1.19 GPa, which is a bulk modulus of 61.1 GPa. Each 1% of volume changes a by 0.33%, b by 0.32% and c by 0.35%, and the angles too.", "The r²SCAN gap changes by +1 meV when squeezed and by +4 meV when stretched, so dE/d ln V is 0.08 eV and dE/dP is −1.3 meV per GPa. The two sides differ, so that slope is rough.", "The least direct gap changes by +14 meV when squeezed and by −5 meV when stretched. Those make no single slope. The squeezed side alone gives a dE/d ln V of −0.68 eV and the stretched side −0.24, and neither counts as a result.", "A slope of under 1 eV in the volume is within the method's error, so even its sign is unsure."]}, "run_times": {"this_property": ["r²SCAN relaxation in a fixed cell, 9 runs (9 atoms, 480 k-points): from 7 s to 15 s (both of those: 2 steps) on 16 vCPUs, summing to 1.8 min.", "r²SCAN single point with band energies, 3 runs (9 atoms, 120 k-points): from 12 s (bands at 92 k-points) to 16 s (bands at 87 k-points) on 4 vCPUs, summing to 40 s.", "Together these used 31 vCPU-minutes."]}}